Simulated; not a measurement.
{"formula": "YTiO3", "space_group": "Pnma", "property": "the optical frequencies, with the atoms that move in each", "method": {"name": "lattice dynamics at Γ, starting from the crystal as relaxed in r²SCANh", "program": "our DFT code", "run_in": "r²SCANh", "as_run": ["Our DFT code calculated the vibrations at Γ from displacements in r²SCANh, for the relaxed crystal, in its magnetic order. The force constants come from a coarser k-mesh than usual, on which soft polar vibrations come out too soft."], "in_general": "The harmonic frequencies at the zone centre of the primitive cell are calculated in the ground state's own method and magnetic order, for a metal or an insulator. They leave out the longitudinal shift, anharmonicity and the rest of the zone, so they can't show that a crystal is stable. Against 15 or more crystals' measurements, r²SCAN's and HSE06's highest frequency was typically 2 or 3% off, more if soft. Our DFT code gives the force constants, or VASP the forces on displaced atoms, from which our own scripts take them. The scripts impose the crystal's symmetry and the acoustic sum rule, and find the modes."}, "notes": ["Our DFT code calculated the vibrations at Γ from displacements in r²SCANh, for the relaxed crystal, in its magnetic order. The force constants come from a coarser k-mesh than usual, on which soft polar vibrations come out too soft."], "structure": {"cell": {"a": 5.707, "b": 7.579, "c": 5.31}, "sites": [["Y", "4c", 0.0754, 0.25, 0.4763], ["Ti", "4a", 0, 0, 0], ["O", "4c", 0.4569, 0.25, 0.6232], ["O", "8d", 0.1903, 0.5577, 0.6906]], "relaxed_in": "r²SCANh", "starting_structure": "a measured one from the Crystallography Open Database"}, "values": {"lowest_optical_vibration_at_Γ_in_cm⁻¹": 111, "highest_vibration_at_Γ_without_the_longitudinal_shift_in_cm⁻¹": 653}, "notes_on_the_results": {"notes": ["Optical vibrations at Γ in cm⁻¹, each with the element that has the largest share of its kinetic energy: 111 (78% Y), 137 (74% Y), 142 (92% Y), 148 (93% Y), 151 (74% Y), 152 (92% Y), 163 (81% Y), 168 (88% Y), 169 (51% O), 183 (43% O), 203 (73% Ti), 207 (44% Y), 220 (96% Y), 229 (90% Ti), 238 (46% Y), 251 (90% O), 272 (60% Ti), 276 (88% O), 281 (62% O), 292 (96% O), 303 (99% O), 308 (96% O), 309 (86% O), 310 (76% Ti), 316 (98% O), 326 (58% Ti), 328 (93% O), 334 (63% O), 342 (96% Ti), 346 (77% O), 357 (61% Ti), 361 (44% Ti), 369 (95% O), 376 (53% Ti), 377 (80% O), 378 (51% O), 416 (98% O), 421 (71% O), 425 (72% Ti), 449 (100% O), 453 (98% O), 454 (72% O), 485 (89% O), 486 (99% O), 492 (96% O), 495 (90% O), 512 (98% O), 515 (92% O), 519 (99% O), 525 (92% O), 526 (100% O), 530 (96% O), 541 (88% O), 559 (75% O), 618 (100% O), 649 (100% O), 653 (96% O). In a polar crystal these are the transverse frequencies.", "Each element's frequency in cm⁻¹, if one of its atoms moved in every primitive cell, all in step, with the other atoms held, as a root mean square over sites and directions: Y 193, Ti 323 and O 428. The root mean square of all the frequencies at Γ, with the three acoustic ones as zero, is 372 cm⁻¹."]}, "run_times": {"this_calculation": ["Our DFT code, r²SCANh finite-difference Γ-point phonons with their ground state (20 atoms, 24 k-points, spin-polarised): 19 min on 32 vCPUs (AMD EPYC)."]}}